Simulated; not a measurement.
{"formula": "Zr2RuAl3", "space_group": "P6_3/mmc", "property": "optical response and colour of a metal", "method": {"name": "r²SCAN", "program": "dft", "known_error": "In our tests on 21 metals, its reflectance near 633 nm missed the measured one by 4 percentage points in the median, but by 19 to 28 in copper, TiN and AuAl₂, and in an earlier test by 38 in VN."}, "notes": ["The spectrum is that of independent particles, without local fields or spin–orbit coupling. The free electrons' damping isn't calculated, but taken as 0.1 eV. The transitions between bands are smeared by 0.1 eV, and their lifetimes, which would smooth peaks and dips, are left out.", "A reflectance is a flat surface's at normal incidence, and the colour is that of its mirror reflection in daylight. They and ε are means over polarisations. The film is free-standing and has that mean ε, and the sunlight is AM1.5G. The sphere is far smaller than the wavelength, and a value for a range is a mean over photon energy.", "These are the figures of the magnetic order that is given, and can change much with that order. The plasma energy and colour can be far off if the moments are false.", "The lowest plasmon is taken as the first energy at which ε₁ rises through zero with an ε₂ under 2, or under 5 if that zero is sharp. The strongest peak of energy loss can lie far higher. Over 8 eV ε₁ often grazes zero, so the plasmon can be many eV wide, and another zero could have counted. Its energy hasn't been tested against measurement."], "caution": "The crystal's structure or ground state is in some doubt; see the notes after the results.", "structure": {"cell": {"a": 5.289, "c": 8.471}, "sites": [["Zr", "4f", "1/3", "2/3", 0.0565], ["Ru", "2a", 0, 0, 0], ["Al", "6h", 0.8341, 0.6682, 0.25]], "relaxed_in": "r²SCAN", "starting_structure": "a calculated one, made by putting other elements into a structure from the Materials Project or the Crystallography Open Database and relaxing it with the learned potential PET-OMat"}, "values": {"unscreened_plasma_energy_of_free_electrons_eV": 2.93, "least_unscreened_plasma_energy_over_polarisations_eV": 2.14, "polarisation_of_plasmon_and_onset": "along c", "lowest_plasmon_eV": 17.67, "interband_onset_eV": null, "reflectance_percent": {"450 nm": 51, "550 nm": 54, "633 nm": 55, "650 nm": 55}, "permittivity_at_633_nm": {"ε1": 0.99, "ε2": 22}, "interband_ε2": {"0.5 eV": 50, "0.75 eV": 38, "1 eV": 35, "1.25 eV": 30, "1.5 eV": 34, "2 eV": 22, "3 eV": 15, "5 eV": 9.5}, "colour_CIELAB": {"L*": 78, "a*": 1, "b*": 3, "C*": 3}, "sunlight_absorbed_by_an_opaque_piece_percent": 43, "daylight_through_a_10_nm_film_percent": 22, "width_of_hyperbolic_range_eV": 0.0, "absorption_of_a_small_sphere_in_water_um2_per_um3": {"400 to 700 nm": 14, "700 to 1350 nm": 4.1}, "mean_interband_ε2_from_800_to_2500_nm": 36}, "ground_state": {"method": "r²SCAN", "program": "dft", "energy_above_hull_meV_per_atom": 3, "magnetic_order": "ferromagnetic"}, "notes_on_the_results": {"notes": ["The free electrons' plasma energy is 2.93 eV (2.1 across c and 4.1 along c). The plasmon is given for light polarised along c, where the crystal conducts best. That polarisation's ε₁ first rises through zero at 1.14 eV, but with an ε₂ of 29 that is too damped to count as a plasmon. The lowest zero that is sharp, or has little loss, is the plasmon at 17.67 eV.", "Up to 8 eV, the mean ε₂ of the transitions between bands has a local peak of 10 at 6.6 eV. For light polarised along c, the ε₂ of the transitions between bands is already over 1 at 0.3 eV, the lowest energy that is looked at, so no onset is given. A clear window, in which it stays under 1 just above the plasmon, is looked for only where the plasmon lies under 5 eV.", "Between 0.5 and 5 eV, a small sphere of it in water absorbs with its most prominent peak at 4.56 eV, where its cross-section for each volume is 53 μm² per μm³ and ε is −0.46 + 6.6i. The sphere's plasmon needs ε₁ near −3.5 and a small ε₂.", "From 5.28 eV to 6.44 eV, ε₁ is negative for one polarisation and positive for another, and that is the widest of several such stretches. But to count as hyperbolic it has to be larger in size than ε₂ in both, and no such range is 0.05 eV wide. Within that stretch it comes nearest at 5.71 eV, where ε is 1.2 + 8.2i across c and −1.1 + 8.1i along c.", "The remaining notes are on the crystal's structure and ground state.", "DFT often gives a metal weak moments that the real one lacks, so this one's may not be real."]}, "run_times": {"this_property": ["r²SCAN single point with independent-particle optics (12 atoms, 600 k-points, 91 empty bands, k·p interpolation between the k-points, spin-polarised): 8.4 min on 16 vCPUs (AMD EPYC)."]}}